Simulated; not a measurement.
{"formula": "C13H8BrN3O", "space_group": "P-1", "property": "band gap", "method": {"name": "HSE06, without phonons or spin–orbit coupling, but for the values that name the coupling", "program": "dft", "known_error": ""}, "notes": ["HSE06's band edges were sought on its k-mesh, at points where the ground state's bands lie at or near their edges, and where its own levels pointed to a narrower gap. So a place that symmetry doesn't fix is usually taken from those bands, and is only rough.", "Coordinates of k are in the reciprocal axes of the conventional cell."], "structure": {"cell": {"a": 6.689, "b": 9.09, "c": 10.067, "alpha": 111.97, "beta": 93.15, "gamma": 98.72}, "sites": [["C", "2i", 0.036, 0.3146, 0.4261], ["C", "2i", 0.0459, 0.2746, 0.7817], ["C", "2i", 0.0422, 0.5876, 0.1887], ["C", "2i", 0.0657, 0.8704, 0.3215], ["C", "2i", 0.1021, 0.7339, 0.6969], ["C", "2i", 0.127, 0.1464, 0.1576], ["C", "2i", 0.233, 0.2725, 0.853], ["C", "2i", 0.2284, 0.2752, 0.4121], ["C", "2i", 0.2292, 0.5984, 0.2606], ["C", "2i", 0.2742, 0.1876, 0.2748], ["C", "2i", 0.3251, 0.7493, 0.3635], ["C", "2i", 0.3869, 0.2539, 0.9091], ["C", "2i", 0.3831, 0.3366, 0.5425], ["H", "2i", -0.0042, 0.3829, 0.5313], ["H", "2i", 0.0032, 0.9799, 0.3479], ["H", "2i", 0.0367, 0.5277, 0.8903], ["H", "2i", 0.1599, 0.0801, 0.0492], ["H", "2i", 0.2514, 0.7006, 0.6886], ["H", "2i", 0.3012, 0.4946, 0.2391], ["H", "2i", 0.4219, 0.1538, 0.2574], ["H", "2i", 0.4382, 0.1074, 0.4829], ["O", "2i", 0.4048, 0.4752, 0.6312], ["N", "2i", 0.0584, 0.8156, 0.8297], ["N", "2i", 0.2461, 0.8833, 0.391], ["N", "2i", 0.4961, 0.2254, 0.548], ["Br", "2i", 0.3934, 0.7814, 0.0055]], "relaxed_in": "r²SCAN+rVV10", "starting_structure": "a measured one from the Crystallography Open Database"}, "values": {"band_gap_eV": 3.38, "gap_type": "direct", "valence_top_at": "near k = (0, 0, 0.25)", "conduction_bottom_at": "near k = (0, 0, 0.25)", "least_direct_gap_eV": 3.38, "band_gap_with_spin_orbit_eV": 3.38}, "ground_state": {"method": "r²SCAN+rVV10", "program": "dft", "energy_above_hull_meV_per_atom": 365, "band_gap_eV": 2.65, "magnetic_order": "none"}, "notes_on_the_results": {"notes": ["The valence bands are as high at the zone-boundary point k = (0, 0.5, −0.5), to within 0.01 eV.", "The conduction bands are as low at the zone-boundary point k = (0, 0, 0.5), to within 0.01 eV.", "Spin–orbit coupling doesn't change the gap in r²SCAN on this structure, and so is taken not to change HSE06's."]}, "run_times": {"this_property": ["HSE06 single point with band energies (52 atoms, 24 k-points, bands at 5 k-points): 48 s on 32 vCPUs (Intel Xeon).", "r²SCAN single point, 2 runs (52 atoms): 9 s (24 k-points) and 10 s (80 k-points) on 16 vCPUs (AMD EPYC).", "r²SCAN single point with band energies, 2 runs (52 atoms, 24 k-points): 10 s (bands at 31 k-points) and 23 s (bands at 76 k-points) on 16 vCPUs.", "r²SCAN+SOC single point with band energies (52 atoms, 24 k-points, with a search for the band edges over many further k-points): 16 s on 16 vCPUs (AMD EPYC).", "Together these used 44 vCPU-minutes.", "Of these, the runs added for a study of the band edges with spin–orbit coupling (methods run: r²SCAN, r²SCAN+SOC) used 18 vCPU-minutes.", "A calculation may also rest on runs that weren't added for it."]}}